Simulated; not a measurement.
{"formula": "GaAlTeO6", "space_group": "P4_2nm", "property": "large polarons", "method": {"name": "r²SCAN, by Fröhlich's model and Feynman's solution of it, from the band masses, the Born charges and the vibrations at Γ", "program": "dft", "known_error": "In our tests on six simple semiconductors and halides, the electrons' coupling lay within 20% of the value that follows from measurements in five (listed by Devreese, arXiv:cond-mat/0004497) and was half of it in CuCl (whose measured phonon we took from memory), and holes, edges of d or f bands and compounds of Pb, Bi or Po weren't tested."}, "notes": ["Spin–orbit coupling is left out. Where an edge is made of the levels of Te, other than s levels, it can change that carrier's mass severalfold, and the other values change with the mass.", "Masses are in electron masses, at the polar phonons' energy from each band edge, and α is the Fröhlich coupling. The model leaves out short-range forces, which can trap a carrier whatever its α.", "The remaining notes are on the crystal's structure and ground state.", "The gap in r²SCAN is typically 20 to 30% too narrow, by our tests."], "caution": "Some of these results are doubtful; see the notes after them.", "values": {"electron_frohlich_coupling": 1.31, "electron_polaron_binding_meV": 112, "electron_polaron_mass_m_e": 0.45, "hole_frohlich_coupling": 2.62, "hole_polaron_binding_meV": 229, "hole_polaron_mass_m_e": 2.4, "mean_longitudinal_polar_phonon_meV": 84}, "structure": {"cell": {"a": 4.506, "c": 8.854}, "sites": [["Ga", "2a", 0, 0, 0], ["Al", "2a", 0, 0, 0.3303], ["Te", "2a", 0, 0, 0.6654], ["O", "4c", 0.1907, 0.1907, 0.4973], ["O", "4c", 0.1965, 0.1965, 0.1697], ["O", "4c", 0.1988, 0.1988, 0.8283]], "relaxed_in": "r²SCAN", "starting_structure": "a calculated one from the Alexandria database"}, "ground_state": {"method": "r²SCAN", "program": "dft", "energy_above_hull_meV_per_atom": 3, "magnetic_order": "none"}, "notes_on_the_results": {"notes": ["ε∞ is 3.79 and ε₀ is 10.8, and 1/ε∞ − 1/ε₀, as a mean over directions, is 0.171. The longitudinal polar modes that screen most lie between 53 and 102 meV.", "Electrons, at Γ: the conductivity mass is 0.35, and α uses ⟨√m⟩² = 0.35. Summed over the polar modes, α is 1.31, and with a mean phonon of 84 meV the length √(ħ/2mω) is 11.3 Å. The polaron is bound by 112 meV, and its mass is 0.45.", "Holes, at Γ: the conductivity mass is 1.4, and α uses ⟨√m⟩² = 1.4. Summed over the polar modes, α is 2.62, and with a mean phonon of 84 meV the length √(ħ/2mω) is 5.6 Å. That is only a few atomic spacings, so the model's values are rough, and the carrier may well trap itself and hop. The polaron is bound by 229 meV, and its mass is 2.4."]}, "run_times": {"this_property": ["r²SCAN DFPT Γ-point phonons, permittivity and Born charges with their ground state (18 atoms, 72 k-points, further k-points of its own for the field's response): 53 s on 16 vCPUs (AMD EPYC).", "r²SCAN single point with band energies (18 atoms, 75 k-points, bands at 49 k-points): 21 s on 4 vCPUs (AMD EPYC).", "Together these used 16 vCPU-minutes."]}}